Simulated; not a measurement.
{"formula": "K4Ce3InSe8", "space_group": "R-3m", "property": "Bader charges", "method": {"name": "r²SCAN+rVV10, with Bader's analysis of the density", "program": "our DFT code", "known_error": "In our tests on over 100 crystals, our DFT code's and VASP's mean charges of an element differed by 0.01 e in the median, and by about 0.3 e at most, in perchlorates, where our DFT code's match a calculation with all the electrons."}, "notes": ["Sites are numbered by element in the order of the structure's list, and are given only where an element's atoms differ by 0.05 e or more.", "A Bader charge is not an oxidation state: in a salt it's usually smaller, and in an alloy it also counts how the atoms share the space.", "Our own script averages the atoms' charges, and gives any maximum of the density on a bond between two like atoms of a non-metal or metalloid to those atoms.", "Electrons between the atoms, as in an electride, count as an atom's unless the density has a maximum there.", "The remaining notes are on the crystal's structure and ground state.", "r²SCAN leaves the 4f electron of trivalent Ce at the Fermi level, which can make an insulator a metal. A partly filled 4f shell has several states in r²SCAN, and a calculation can end in one that is up to 0.1 eV per atom above the lowest.", "r²SCAN+rVV10 can give a metal moments that are too large, or that the real one lacks, and can choose the wrong order."], "caution": "The crystal's structure or ground state is in some doubt; see the notes after the results.", "values": {"mean_charges_e": {"K": 0.8, "Ce": 1.82, "In": 1.22, "Se": -1.23}, "charges_of_unlike_sites_e": {"Se1": -1.29, "Se2": -1.22}, "mean_basin_volumes_Å3": {"K": 21.6, "Ce": 21.2, "In": 18.6, "Se": 39.2}}, "structure": {"cell": {"a": 8.58, "c": 22.7}, "sites": [["K", "3a", 0, 0, 0], ["K", "9e", 0.5, 0, 0], ["Ce", "9d", 0.5, 0, 0.5], ["In", "3b", 0, 0, 0.5], ["Se", "6c", 0, 0, 0.2384], ["Se", "18h", 0.1726, 0.8274, 0.0967]], "relaxed_in": "r²SCAN+rVV10", "starting_structure": "a calculated one from the Alexandria database"}, "ground_state": {"method": "r²SCAN+rVV10", "program": "our DFT code", "energy_above_hull_meV_per_atom": 44, "magnetic_order": "ferromagnetic", "kind_of_order_is_decided_in_this_method": false}, "notes_on_the_results": {"notes": ["The remaining notes are on the crystal's structure and ground state.", "The magnetic order is undecided, since the lowest states are too close to rank with confidence."]}, "run_times": {"this_property": ["Our DFT code, r²SCAN+rVV10 single point with Bader charges (16 atoms, 8×8×8 k-mesh, spin-polarised): 6.5 min on 16 vCPUs (Intel Xeon)."]}}